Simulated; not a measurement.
{"series": "Guests put into the same voids of amorphous Ta₅₀Si₂₀N₃₀, in which only the guest changes", "guest": "Pd", "host": "amorphous Ta₅₀Si₂₀N₃₀", "what": "One extra Pd atom, put in turn into each cell's roomiest void and the roomiest that lies 4.5 Å or more from that, and the lowest way that was found out of the place in which it comes to rest. That can be the site of a host atom, which it has pushed away. These are single hops, often uphill or with neighbours moving too, and not a path across the film.", "method": "Plane-wave PAW DFT in our DFT code, in neutral cells at the host's own lattice, with a Gaussian smearing of 0.1 eV and no vibrational terms. r²SCAN relaxed the atoms to about 0.025 eV/Å, and ran climbing-image elastic bands to 0.06, at the one k-point (¼, ¼, ¼) and without the program's default test that a top has only one unstable direction. Its energies are single points with a search for lower electronic states, on a shifted 2×2×2 mesh, with a smooth cutoff centred on 510 eV, and are extrapolated to no smearing. PBEsol and RPBE have the same structures, scaled to the host's volume in that functional, with no relaxation or search of their own, so a very low barrier can come out negative. They start from r²SCAN's state, or for a foreign guest from V to Ni afresh, with a moment on it.", "search": "The learned potential PET-MAD-S 1.6 let the guest fall, up to six times, to any lower state that it found within 2 Å or behind a barrier under 0.3 eV. It then pulled it in up to 16 directions until it rested in a well 2 Å or more away, and relaxed up to six of those paths. r²SCAN ran up to four of the lowest. From r²SCAN's start, another learned potential then made bands to up to 32 points around the guest, and r²SCAN ran up to three of the lowest. Where r²SCAN met a lower start, both searches proposed again from there, for up to six rounds in all. r²SCAN's lowest band from the last start that moves the guest 1.8 Å or more is given, with any that ends in a well preferred. In 3 of the voids a like guest's result pointed to a much lower path or site, so its path, or its whole structure with this guest in its place, was tried too, with more rounds from any lower start. ", "definitions": "The solution energy is the cell's with the guest, less the host's and that of an atom of the guest's element. Where the host relaxed to a lower state once the guest was taken out, that state is the reference (host_settled_by_eV). The barrier is the path's top over its start, and the top over the element is the sum of those two. Any settling of the glass along the path counts in its top and end. An element's reference is its crystal, relaxed in each functional: face-centred cubic Pd (μB an atom: 0.4 in r²SCAN, 0.2 in PBEsol, 0.4 in RPBE, though the real metal is no magnet). A rate is (kT/h) exp(−barrier/kT), with that prefactor assumed, for a guest that is already at the start. It ignores the hop back, and so is no rate of diffusion. Neighbours lie within 0.45 Å of the sum of the two covalent radii. Charges and volumes are Bader's, and are null where the program warned of unstable basins at or beside the guest, and for Be, whose charges proved erratic. Moments are Hirshfeld's, and in a host that is otherwise no magnet a small one on the cell alone may be an artefact. atoms_near lists those within 3.6 Å of the guest, by their x, y and z from it in Å. band is at the one k-point, and gives each image's distance of the guest from its start in Å, and its energy in eV. Of the other bands, an unfinished one was usually stopped as too high, so its top is no saddle, and one to no well ends under 0.05 eV below its top. band's_warnings are the program's own codes. estimated_change_at_a_relaxed_volume_eV comes from the pressures and the bulk modulus, and isn't included in any value.", "lab_check": "This missed its check. It rests on three loose measurements of Cu's activation energy, with a mark of 25% on average. The last probably includes the energy of solution, and our mean top over the element is 58% under it. We found no value that we could use for amorphous Ta–N, Ta–Si–N, Ti–Si–N, W–N or a carbide. In 32 scored cases in metallic glasses the same barrier was on average 53% off, and too low in all. So these single hops' barriers and rates shouldn't be taken for those of long-range diffusion. No solution energy was checked.", "known_errors": "Sites differ, so in nitrides and carbides a case's mean solution energy has a standard error of about 0.24 eV (34% of its typical size), and its mean barrier one of 0.23 eV (18%). In other hosts those are 0.16 eV (26%) and 0.18 eV (16%). A missed path leaves a barrier too high, and a missed site leaves a solution energy too high and usually its barrier too low. A settling of the glass that no run exposed counts as binding, and leaves a solution energy too low. The later rounds of the search lowered the first round's top by over 0.1 eV in 161 of 791 voids. In 5% of hops the motion across the top is chiefly the host's, so the barrier of the guest's own step may differ. In 15 cases, a search twice as hard from another seed moved 90 solution energies by a mean of 0.24 eV (31% of their mean size): 22 down and 14 up by over 0.1 eV, and at worst by 2.0. It moved 88 barriers by a mean of 0.29 eV (22% of their mean size): 22 down and 24 up by over 0.1 eV, and at worst by 2.5. It moved those 15 cases' mean barriers by a mean of 0.16 eV (12% of their mean size). Going from the one k-point to the mesh moved 1309 barriers of voids and vacancies by a mean of 0.05 eV (5% of their mean size), and a 3×3×3 mesh then moved 16 voids' barriers by a mean of 0.02 eV (1% of their mean size). VASP's r²SCAN, on the same structures, differed from 23 barriers by a mean of 0.005 eV (0.5% of their mean size). The test of a top's order left 13 voids' barriers unchanged, 12 of them in metallic glasses. Three more, in trial cells of nitrides, gave no comparison, as the repeat found a lower start. No larger cell was tried.", "the_host": {"cells": "3 periodic cells with no surface, chosen from four or five for a low energy and no strong Bragg peak, though so small a cell can be partly ordered or demixed. Learned potentials quenched them from the melt (NEP89, under 1 GPa, at about 9, 30 and 100 K/ps), with springs to keep hot anions from pairing. The learned PET-MAD-S 1.6 annealed each briefly and kept whichever of 750 or more local disturbances, swaps of unlike atoms among them, lowered it, and r²SCAN relaxed it to about zero stress. Such a glass can still settle further, and a deposited film can be more porous, less pure or crystalline.", "atoms_in_a_cell": {"N": 33, "Si": 22, "Ta": 55}, "in_r²SCAN_without_spin": {"density_g_cm3": 12.28, "one_cell's_rough_bulk_modulus_GPa": 220, "states_at_the_Fermi_level_per_eV_and_atom": 0.37, "mean_Bader_charges_e": {"N": -1.72, "Si": -0.85, "Ta": 1.37}}}, "over_the_voids": {"solution_energy_eV": {"count": 6, "mean": {"r²SCAN": -0.37, "PBEsol": -0.4, "RPBE": -0.33}, "r²SCAN's_range": [-1.33, 0.33], "r²SCAN's_standard_error": 0.26, "methods'_agreement_beyond_0.05_eV": {"on_each_member's_sign": {"agree": 4, "disagree": 1, "too_close_to_tell": 1}, "on_each_pair's_order": {"agree": 13, "disagree": 0, "too_close_to_tell": 2}}}, "barrier_eV": {"count": 6, "mean": {"r²SCAN": 1.43, "PBEsol": 1.38, "RPBE": 1.29}, "r²SCAN's_range": [0.76, 1.89], "r²SCAN's_standard_error": 0.22, "methods'_agreement_beyond_0.05_eV": {"on_each_member's_sign": {"agree": 6, "disagree": 0}, "on_each_pair's_order": {"agree": 13, "disagree": 1, "too_close_to_tell": 1}}}, "top_over_the_element_eV": {"count": 6, "mean": {"r²SCAN": 1.06, "PBEsol": 0.97, "RPBE": 0.96}, "r²SCAN's_range": [-0.54, 1.76], "r²SCAN's_standard_error": 0.34, "methods'_agreement_beyond_0.05_eV": {"on_each_member's_sign": {"agree": 6, "disagree": 0}, "on_each_pair's_order": {"agree": 12, "disagree": 1, "too_close_to_tell": 2}}}}, "voids": [{"cell": 1, "solution_energy_eV": {"r²SCAN": -1.33, "PBEsol": -1.43, "RPBE": -1.24}, "barrier_eV": {"r²SCAN": 0.79, "PBEsol": 0.87, "RPBE": 0.74}, "top_over_the_element_eV": {"r²SCAN": -0.54, "PBEsol": -0.56, "RPBE": -0.5}, "end_over_start_eV": {"r²SCAN": 0.57, "PBEsol": 0.61, "RPBE": 0.58}, "barrier_in_VASP_on_the_same_structures_eV": {"r²SCAN": 0.8}, "log10_of_the_hop's_rate_per_s": {"100 °C": {"r²SCAN": 2.2, "PBEsol": 1.1, "RPBE": 2.8, "spread": 1.7}, "400 °C": {"r²SCAN": 7.2, "PBEsol": 6.6, "RPBE": 7.6, "spread": 1.0}}, "in_r²SCAN": {"start's_distance_from_the_void_Å": 0.5, "at_the_start": {"neighbours": {"Si": {"count": 4, "shortest_Å": 2.38, "mean_Å": 2.55}, "Ta": {"count": 4, "shortest_Å": 2.71, "mean_Å": 2.8}}, "charge_e": -0.99, "volume_Å³": 18.7, "moment_μB": 0.0}, "host_atoms_displaced_over_1_Å_at_the_start": {}, "rise_in_the_cell's_pressure_on_insertion_GPa": 1.51, "estimated_change_at_a_relaxed_volume_eV": {"solution_energy": -0.04, "barrier": -0.02}, "at_the_top": {"neighbours": {"Si": {"count": 4, "shortest_Å": 2.26, "mean_Å": 2.44}, "Ta": {"count": 4, "shortest_Å": 2.8, "mean_Å": 3.05}}, "charge_e": -0.98, "volume_Å³": 19.5, "moment_μB": 0.0, "atoms_near": "Si -0.64 0.93 -1.96; Si -1.62 -0.49 1.63; Si 1.34 -1.93 -0.29; Si 2.65 0.31 0.79; Ta 0.78 -0.10 2.69; Ta 1.87 1.96 -1.09; Ta 1.03 -0.92 -2.71; Si -2.25 -2.26 0.16; Si 0.13 -2.56 2.07; Ta -2.51 -0.91 -2.16"}, "moving_most_across_the_top": "the guest", "at_the_end": {"neighbours": {"Si": {"count": 5, "shortest_Å": 2.27, "mean_Å": 2.44}, "Ta": {"count": 5, "shortest_Å": 2.93, "mean_Å": 3.09}}, "charge_e": -1.23, "volume_Å³": 19.1, "moment_μB": 0.0}, "jump_Å": 2.28, "neighbours_left_behind": 4, "other_atoms_that_moved_over_1_Å": [], "band": [[0.0, 0.0], [0.1, 0.12], [0.7, 0.67], [1.2, 0.87], [1.6, 0.88], [1.9, 0.79], [2.3, 0.65]], "other_bands'_tops_eV": ["0.88", "1.15 (unfinished)", "2.20 (unfinished)", "3.32 (unfinished)"], "moved_with_spin": false, "rise_in_the_cell's_pressure_from_start_to_top_GPa": 0.28}}, {"cell": 1, "took_the_site_of_a_host_atom": "Si", "solution_energy_eV": {"r²SCAN": -0.76, "PBEsol": -0.69, "RPBE": -0.67}, "barrier_eV": {"r²SCAN": 1.88, "PBEsol": 1.83, "RPBE": 1.72}, "top_over_the_element_eV": {"r²SCAN": 1.12, "PBEsol": 1.14, "RPBE": 1.05}, "end_over_start_eV": {"r²SCAN": 1.31, "PBEsol": 1.27, "RPBE": 1.24}, "log10_of_the_hop's_rate_per_s": {"100 °C": {"r²SCAN": -12.4, "PBEsol": -11.8, "RPBE": -10.3, "spread": 2.1}, "400 °C": {"r²SCAN": -0.9, "PBEsol": -0.5, "RPBE": 0.3, "spread": 1.2}}, "in_r²SCAN": {"start's_distance_from_the_void_Å": 2.0, "at_the_start": {"neighbours": {"Si": {"count": 2, "shortest_Å": 2.36, "mean_Å": 2.38}, "Ta": {"count": 7, "shortest_Å": 2.64, "mean_Å": 2.9}}, "charge_e": -1.25, "volume_Å³": 19.6, "moment_μB": 0.0, "atoms_near": "Si 2.05 -1.16 0.08; Si -1.47 -0.77 -1.73; Ta 0.84 1.18 -2.20; Ta -1.25 1.23 2.16; Ta 0.38 2.80 0.22; Ta 0.03 -1.54 2.42; Ta -2.38 -1.47 0.69; Ta 2.06 0.86 2.01; N -0.88 -2.80 0.94; N -1.70 2.66 0.52; N -2.00 -0.73 2.52; Ta 1.06 -1.82 -2.54; N 2.08 2.59 -1.27"}, "host_atoms_displaced_over_1_Å_at_the_start": {"Si": 2}, "rise_in_the_cell's_pressure_on_insertion_GPa": 1.51, "estimated_change_at_a_relaxed_volume_eV": {"solution_energy": -0.04, "barrier": -0.06}, "at_the_top": {"neighbours": {"Si": {"count": 5, "shortest_Å": 2.29, "mean_Å": 2.45}, "Ta": {"count": 4, "shortest_Å": 2.78, "mean_Å": 3.11}}, "charge_e": -1.07, "volume_Å³": 19.5, "moment_μB": 0.0, "atoms_near": "Si -0.43 -0.89 2.06; Si 1.31 1.85 0.56; Si 0.66 1.21 -1.90; Si -1.20 -2.11 0.00; Ta -1.50 -0.55 -2.28; Si 2.37 -1.58 -0.30; Ta 1.90 0.15 2.50; Ta -0.61 1.96 2.39; Ta -1.78 2.39 -1.54; Si 1.39 -2.42 2.02; Ta 2.16 -0.62 -2.74; Ta 0.70 -3.00 -1.75"}, "moving_most_across_the_top": "the guest", "at_the_end": {"neighbours": {"Si": {"count": 6, "shortest_Å": 2.31, "mean_Å": 2.44}, "Ta": {"count": 4, "shortest_Å": 2.87, "mean_Å": 2.99}}, "charge_e": -1.21, "volume_Å³": 17.9, "moment_μB": 0.0}, "jump_Å": 3.72, "neighbours_left_behind": 7, "other_atoms_that_moved_over_1_Å": ["Si 1.3"], "band": [[0.0, 0.0], [0.1, 0.08], [0.3, 0.32], [0.5, 0.37], [1.2, 0.73], [1.8, 1.24], [2.2, 1.54], [2.9, 1.87], [3.4, 1.7], [3.6, 1.57], [3.7, 1.46]], "other_bands'_tops_eV": ["2.63 (unfinished)", "2.75 (unfinished)", "2.75 (unfinished)"], "moved_with_spin": false, "rise_in_the_cell's_pressure_from_start_to_top_GPa": 0.75}}, {"cell": 2, "doubts": ["Some of these results are doubtful; see the notes after them."], "solution_energy_eV": {"PBEsol": -0.69, "RPBE": -0.44}, "barrier_eV": {"r²SCAN": 1.82, "PBEsol": 1.54, "RPBE": 1.57}, "top_over_the_element_eV": {"PBEsol": 0.84, "RPBE": 1.13}, "end_over_start_eV": {"r²SCAN": 1.4, "PBEsol": 1.14, "RPBE": 1.28}, "log10_of_the_hop's_rate_per_s": {"100 °C": {"r²SCAN": -11.6, "PBEsol": -7.9, "RPBE": -8.3, "spread": 3.7}, "400 °C": {"r²SCAN": -0.4, "PBEsol": 1.6, "RPBE": 1.4, "spread": 2.0}}, "host_settled_by_eV": {"r²SCAN": 0.65}, "in_r²SCAN": {"start's_distance_from_the_void_Å": 0.8, "at_the_start": {"neighbours": {"Si": {"count": 2, "shortest_Å": 2.45, "mean_Å": 2.55}, "Ta": {"count": 7, "shortest_Å": 2.65, "mean_Å": 2.88}}, "charge_e": -0.98, "volume_Å³": 18.5, "moment_μB": 0.0}, "host_atoms_displaced_over_1_Å_at_the_start": {"N": 1, "Ta": 1}, "rise_in_the_cell's_pressure_on_insertion_GPa": 0.91, "estimated_change_at_a_relaxed_volume_eV": {"solution_energy": 0.0, "barrier": -0.01}, "at_the_top": {"neighbours": {"Si": {"count": 1, "shortest_Å": 2.33, "mean_Å": 2.33}, "Ta": {"count": 9, "shortest_Å": 2.62, "mean_Å": 3.0}}, "charge_e": -1.03, "volume_Å³": 19.2, "moment_μB": 0.0, "atoms_near": "Si 0.56 -1.95 1.14; Ta -1.45 -0.96 -1.96; Ta -0.43 1.60 2.06; N 2.19 1.16 -0.91; Ta 2.45 0.32 1.00; N -2.58 -0.92 -0.07; Ta 1.44 -0.11 -2.51; Ta -2.18 -0.82 2.04; Ta 0.87 -2.74 -1.17; Ta -2.92 1.09 -0.26; N -2.22 1.19 -2.10; N -2.43 1.41 1.72; Ta 1.51 2.99 -0.08; N 2.59 -1.52 -1.60; N -0.26 3.32 1.03; Ta 0.95 -0.75 3.32"}, "moving_most_across_the_top": "Si, 2.3 Å from the guest", "at_the_end": {"neighbours": {"Si": {"count": 1, "shortest_Å": 2.6, "mean_Å": 2.6}, "Ta": {"count": 8, "shortest_Å": 2.62, "mean_Å": 2.82}}, "charge_e": -1.3, "volume_Å³": 20.2, "moment_μB": 0.0}, "jump_Å": 2.53, "neighbours_left_behind": 5, "other_atoms_that_moved_over_1_Å": ["Si 2.6", "Si 2.2", "N 1.1"], "band": [[0.0, 0.0], [0.1, 0.05], [0.1, 0.17], [0.2, 0.9], [0.6, 1.43], [1.2, 1.92], [1.6, 1.84], [2.4, 1.67], [2.6, 1.52], [2.5, 1.51], [2.5, 1.45]], "other_bands'_tops_eV": ["2.78", "2.82", "2.15 (to no well)", "2.93 (unfinished)", "3.31 (unfinished)", "3.77 (unfinished)"], "moved_with_spin": false, "rise_in_the_cell's_pressure_from_start_to_top_GPa": 0.48}, "notes_on_the_results": {"doubts": ["The host settled by 0.7 eV around this guest, so its cell is no longer quite the one that other guests met."]}}, {"cell": 2, "took_the_site_of_a_host_atom": "Si", "solution_energy_eV": {"r²SCAN": 0.21, "PBEsol": 0.12, "RPBE": 0.05}, "barrier_eV": {"r²SCAN": 1.43, "PBEsol": 1.31, "RPBE": 1.35}, "top_over_the_element_eV": {"r²SCAN": 1.63, "PBEsol": 1.43, "RPBE": 1.4}, "end_over_start_eV": {"r²SCAN": 0.64, "PBEsol": 0.72, "RPBE": 0.66}, "log10_of_the_hop's_rate_per_s": {"100 °C": {"r²SCAN": -6.4, "PBEsol": -4.8, "RPBE": -5.4, "spread": 1.6}, "400 °C": {"r²SCAN": 2.5, "PBEsol": 3.3, "RPBE": 3.0, "spread": 0.8}}, "in_r²SCAN": {"start's_distance_from_the_void_Å": 2.3, "at_the_start": {"neighbours": {"Si": {"count": 2, "shortest_Å": 2.34, "mean_Å": 2.38}, "Ta": {"count": 6, "shortest_Å": 2.73, "mean_Å": 2.88}}, "charge_e": -1.19, "volume_Å³": 20.4, "moment_μB": 0.0, "atoms_near": "Si 0.73 1.36 -1.75; Si -1.59 0.09 1.83; Ta -1.27 -1.80 -1.60; Ta 1.95 -1.12 -1.72; Ta -2.65 1.15 -0.20; Ta 1.91 -1.74 1.34; Ta 0.57 0.84 2.75; Ta 0.11 3.01 0.21; Si -0.22 -1.63 2.70; Si -2.70 -1.81 0.72; N 1.43 2.55 1.68; N 2.43 0.06 2.36"}, "host_atoms_displaced_over_1_Å_at_the_start": {"Si": 1}, "rise_in_the_cell's_pressure_on_insertion_GPa": 2.56, "estimated_change_at_a_relaxed_volume_eV": {"solution_energy": -0.14, "barrier": 0.01}, "at_the_top": {"neighbours": {"Si": {"count": 2, "shortest_Å": 2.27, "mean_Å": 2.3}, "Ta": {"count": 9, "shortest_Å": 2.66, "mean_Å": 3.12}}, "charge_e": -1.24, "volume_Å³": 20.5, "moment_μB": 0.0, "atoms_near": "Si -1.03 -1.19 1.64; Si 0.80 1.90 -1.09; Ta 1.69 -1.83 -0.93; Ta -1.56 -2.29 -0.69; Ta -0.28 2.64 1.12; Ta -2.77 0.61 0.82; Ta -0.60 -0.56 -2.88; Ta 3.00 1.28 -0.19; N -0.01 -2.49 -2.19; N 3.34 -0.68 0.04; N 1.10 2.05 2.49; N -2.84 1.57 -1.06; Ta 1.56 -2.25 2.10; Ta 0.17 0.32 3.43; Ta -1.36 2.37 -2.22"}, "moving_most_across_the_top": "Si, 2.3 Å from the guest", "at_the_end": {"neighbours": {"N": {"count": 1, "shortest_Å": 2.1, "mean_Å": 2.1}, "Si": {"count": 2, "shortest_Å": 2.34, "mean_Å": 2.38}, "Ta": {"count": 7, "shortest_Å": 2.55, "mean_Å": 2.79}}, "charge_e": -1.07, "volume_Å³": 16.7, "moment_μB": 0.0}, "jump_Å": 2.08, "neighbours_left_behind": 3, "other_atoms_that_moved_over_1_Å": ["Si 2.7", "Ta 1.4", "Ta 1.4", "Si 1.2", "Si 1.2"], "band": [[0.0, 0.0], [0.3, 0.5], [1.0, 1.4], [1.8, 0.57], [1.9, 0.46], [1.9, 1.12], [2.1, 0.75]], "band's_warnings": ["neb_end_point"], "other_bands'_tops_eV": ["1.40", "2.44 (unfinished)", "2.44 (unfinished)", "2.44 (unfinished)"], "moved_with_spin": false, "rise_in_the_cell's_pressure_from_start_to_top_GPa": -0.09}}, {"cell": 3, "doubts": ["Some of these results are doubtful; see the notes after them."], "solution_energy_eV": {"r²SCAN": 0.33, "PBEsol": 0.19, "RPBE": 0.32}, "barrier_eV": {"r²SCAN": 0.76, "PBEsol": 0.7, "RPBE": 0.67}, "top_over_the_element_eV": {"r²SCAN": 1.09, "PBEsol": 0.88, "RPBE": 0.99}, "end_over_start_eV": {"r²SCAN": -0.14, "PBEsol": -0.22, "RPBE": 0.0}, "log10_of_the_hop's_rate_per_s": {"100 °C": {"r²SCAN": 2.6, "PBEsol": 3.5, "RPBE": 3.8, "spread": 1.2}, "400 °C": {"r²SCAN": 7.5, "PBEsol": 7.9, "RPBE": 8.1, "spread": 0.6}}, "in_r²SCAN": {"start's_distance_from_the_void_Å": 2.3, "at_the_start": {"neighbours": {"N": {"count": 1, "shortest_Å": 2.32, "mean_Å": 2.32}, "Si": {"count": 2, "shortest_Å": 2.26, "mean_Å": 2.3}, "Ta": {"count": 8, "shortest_Å": 2.64, "mean_Å": 3.0}}, "charge_e": -0.93, "volume_Å³": 18.0, "moment_μB": 0.0, "atoms_near": "Si 0.32 0.73 -2.12; N 0.23 -0.32 2.28; Si 1.84 -1.30 -0.65; Ta 0.90 1.69 1.81; N -2.72 -0.15 0.33; Ta -2.29 1.23 -1.21; Ta -1.87 0.38 2.19; Ta -0.45 -2.26 1.91; Ta 0.44 2.87 -0.80; Ta 2.30 -0.89 1.85; Ta 2.72 1.27 -1.04; N -1.55 -2.88 0.23; Ta -0.02 -3.08 -1.13; Ta -1.31 -0.88 -3.17"}, "host_atoms_displaced_over_1_Å_at_the_start": {"Si": 2}, "rise_in_the_cell's_pressure_on_insertion_GPa": 2.03, "estimated_change_at_a_relaxed_volume_eV": {"solution_energy": -0.09, "barrier": 0.0}, "at_the_top": {"neighbours": {"N": {"count": 1, "shortest_Å": 2.35, "mean_Å": 2.35}, "Si": {"count": 2, "shortest_Å": 2.27, "mean_Å": 2.3}, "Ta": {"count": 9, "shortest_Å": 2.66, "mean_Å": 3.04}}, "charge_e": -0.99, "volume_Å³": 18.1, "moment_μB": 0.0}, "moving_most_across_the_top": "N, 3.8 Å from the guest", "at_the_end": {"neighbours": {"N": {"count": 2, "shortest_Å": 2.06, "mean_Å": 2.16}, "Si": {"count": 2, "shortest_Å": 2.38, "mean_Å": 2.45}, "Ta": {"count": 6, "shortest_Å": 2.56, "mean_Å": 2.88}}, "charge_e": -0.7, "volume_Å³": 17.0, "moment_μB": 0.0}, "jump_Å": 2.51, "neighbours_left_behind": 8, "other_atoms_that_moved_over_1_Å": ["N 1.6", "Si 1.2", "Si 1.2"], "band": [[0.0, 0.0], [0.1, 0.78], [0.1, 0.42], [0.2, 0.15], [0.6, 0.08], [0.9, 0.19], [1.5, 0.45], [1.9, 0.36], [2.4, 0.03], [2.5, -0.13], [2.5, -0.24]], "other_bands'_tops_eV": ["1.45", "1.50", "1.54", "1.65", "1.66", "0.79 (to no well)", "0.79 (to no well)"], "moved_with_spin": false, "rise_in_the_cell's_pressure_from_start_to_top_GPa": -0.04}, "notes_on_the_results": {"doubts": ["The motion across the top is chiefly that of other atoms, so the barrier of the hopping atom's own step may differ."]}}, {"cell": 3, "took_the_site_of_a_host_atom": "Si", "solution_energy_eV": {"r²SCAN": -0.12, "PBEsol": 0.1, "RPBE": 0.01}, "barrier_eV": {"r²SCAN": 1.89, "PBEsol": 2.02, "RPBE": 1.66}, "top_over_the_element_eV": {"r²SCAN": 1.76, "PBEsol": 2.12, "RPBE": 1.67}, "end_over_start_eV": {"r²SCAN": 1.67, "PBEsol": 1.69, "RPBE": 1.44}, "log10_of_the_hop's_rate_per_s": {"100 °C": {"r²SCAN": -12.6, "PBEsol": -14.4, "RPBE": -9.6, "spread": 4.8}, "400 °C": {"r²SCAN": -1.0, "PBEsol": -2.0, "RPBE": 0.7, "spread": 2.7}}, "in_r²SCAN": {"start's_distance_from_the_void_Å": 2.3, "at_the_start": {"neighbours": {"Si": {"count": 3, "shortest_Å": 2.37, "mean_Å": 2.44}, "Ta": {"count": 8, "shortest_Å": 2.74, "mean_Å": 3.01}}, "charge_e": -1.04, "volume_Å³": 18.8, "moment_μB": 0.0, "atoms_near": "Si -0.02 -0.81 2.23; Si -1.88 -0.11 -1.61; Si -1.59 1.89 -0.25; N 2.54 -0.26 0.22; Ta 0.18 1.56 -2.25; Ta 1.70 -2.24 0.72; Ta -2.30 -1.61 0.78; Ta -0.18 -1.92 -2.21; Ta -1.86 1.04 2.20; Ta 2.45 -0.74 -1.77; Ta 2.23 0.29 2.24; Ta 2.48 2.02 -0.42; N -1.04 2.80 1.27; N 1.69 -2.65 -1.40"}, "host_atoms_displaced_over_1_Å_at_the_start": {"Si": 2}, "rise_in_the_cell's_pressure_on_insertion_GPa": 2.58, "estimated_change_at_a_relaxed_volume_eV": {"solution_energy": -0.15, "barrier": -0.26}, "at_the_top": {"neighbours": {"Si": {"count": 3, "shortest_Å": 2.24, "mean_Å": 2.4}, "Ta": {"count": 5, "shortest_Å": 2.54, "mean_Å": 2.89}}, "charge_e": -1.25, "volume_Å³": 19.5, "moment_μB": 0.0, "atoms_near": "Si 1.83 1.15 0.59; Si -0.03 -0.38 -2.29; Ta -0.31 -2.49 0.36; Ta -2.39 -0.49 -0.99; Si 1.58 -0.98 1.88; Ta -0.40 0.87 2.48; N 0.74 2.38 1.41; Ta 1.88 1.27 -2.07; N 0.56 2.87 -1.54; N -2.64 -1.92 0.76; Si -2.41 2.04 1.25; N -2.65 1.33 -1.89; Ta -2.79 -0.43 2.14"}, "moving_most_across_the_top": "the guest", "at_the_end": {"neighbours": {"Si": {"count": 3, "shortest_Å": 2.36, "mean_Å": 2.46}, "Ta": {"count": 5, "shortest_Å": 2.52, "mean_Å": 2.75}}, "charge_e": -1.14, "volume_Å³": 18.4, "moment_μB": 0.0}, "jump_Å": 2.32, "neighbours_left_behind": 6, "other_atoms_that_moved_over_1_Å": ["Si 1.8"], "band": [[0.0, 0.0], [0.1, 0.13], [0.2, 1.16], [0.4, 1.29], [0.6, 1.14], [1.1, 1.41], [1.8, 1.98], [2.4, 1.72], [2.7, 1.33], [2.2, 1.76], [2.3, 1.76]], "band's_warnings": ["neb_end_point"], "other_bands'_tops_eV": ["1.98", "2.45 (unfinished)", "2.97 (unfinished)", "3.36 (unfinished)", "3.54 (unfinished)", "3.66 (unfinished)"], "moved_with_spin": false, "rise_in_the_cell's_pressure_from_start_to_top_GPa": 1.75}}], "run_times": ["a search for paths on the learned potential PET-MAD-S 1.6 (111 atoms): 4,334 s on 16 vCPUs (AMD EPYC).", "r²SCAN relaxations and elastic bands in our DFT code, for a guest in a void, 18 runs (111 atoms): 30 to 201 s each on one H100.", "searches for saddles and their ends with a learned potential, and not DFT, 7 runs (111 atoms): 41 to 171 s each on one shared H100.", "searches for lower electronic states, and single points in r²SCAN, PBEsol and RPBE, in our DFT code, 7 runs (110 to 111 atoms): 60 to 154 s each on one H100.", "a search for paths on the learned potential PET-MAD-S 1.6 (111 atoms): 2,602 s on 4 vCPUs (AMD EPYC).", "r²SCAN relaxation of an element's crystal in our DFT code (1 atoms): 9 s on 8 vCPUs (AMD EPYC).", "PBEsol relaxation of an element's crystal in our DFT code (1 atoms): 9 s on 8 vCPUs (AMD EPYC).", "RPBE relaxation of an element's crystal in our DFT code (1 atoms): 8 s on 8 vCPUs (AMD EPYC).", "searches for lower electronic states, and single points in r²SCAN, PBEsol and RPBE, in our DFT code, 3 runs (110 atoms): 40 to 50 s each on one H200."]}